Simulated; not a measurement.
{"material": "Li(110) on TiAl-ended Ti₃AlC(001) (antiperovskite structure)", "family": "metal films on conducting carbides and nitrides", "design": {"metal": "Li(110)", "substrate": "Ti3AlC(001):TiAl"}, "interface": "Li(110) on TiAl-ended Ti₃AlC(001) (antiperovskite structure)", "metal_structure": "bcc", "model": "A clean film on a clean face, at 0 K. It is strained to a common cell with at least six of its atoms to a layer, and never to a smaller one or a multiple of that, even where the two lattices match, so it usually meets the face at many different sites. The work of adhesion is the work to part them, or twice the metal's surface energy if that is less. The contact angle follows from it by the Young–Dupré equation.", "method": "r²SCAN+rVV10 with PAW at 450 eV, in the DFT code. The learned potential PET-MAD searched for the face's reconstruction and the film's placing, and DFT relaxed the lowest that it found, with the ceramic's lower half held and the film's outer layers rigid. There is no dipole correction. Each material's crystal and surface energy, and an insulator's band edges, were calculated once beforehand, and aren't among this design's timed runs.", "check_against_measurements": {"summary": "The work of adhesion was compared with published wetting, mostly read at second hand (Samsonov 1980, Xiao 1996, Nicholas 1998, Frage 2002, and others). Nearly all is of liquid drops, whose works were divided by 0.78, the median ratio of the liquids' measured tensions to the calculated surface energies. Only six pairs on these crystals were scored, too few for a verdict. Changes between Ag, Cu, Co and Ni on TiN were 0.89 J/m² off, against 1.68 for predicting none. The one change of substrate was 2.7 J/m² off, against a single doubtful angle for Co on ZrN, so the least change is supported only for a change of metal. On TiN and TiC, Ag, Cu, Co and Sn came out 0.5 to 1.2 J/m² too high. Pairs that reacted in the laboratory or were disputed were left out, though some are allowed here, such as Co on TiC. The angle was not scored, and the height is unchecked. Those six are all on the rock salt structure. Two that were found later, Cu on Mo₂C and Ag on Ti₂SnC, were missed by 0.1 and 0.2 J/m². The second was calculated to wet fully, so its value is just twice silver's surface energy. The other structures are unchecked, as are films of Sb, Bi and compounds.", "properties": {"work of adhesion": {"bar": "missed, with an error in a change of 1.30 J/m² where at most 0.45 was allowed, on 4 independent changes where 8 were needed", "least_change_taken_as_resolved": "1.5 J/m²"}}}, "warnings": ["This face's ending names its highest atoms, or an ionic crystal's highest cation, which needn't make up its whole outer plane."], "caution": "Some of these results are doubtful; see the notes after them.", "work_of_adhesion_J_per_m2": 1.1, "work_to_part_J_per_m2": 1.76, "work_to_part_before_sides_relax_J_per_m2": 1.89, "work_to_part_by_PET_MAD_J_per_m2": 1.63, "given_back_as_sides_relax_J_per_m2": {"film": 0.12, "ceramic": 0.02}, "contact_angle_degrees": 0, "metal_surface_energy_J_per_m2": 0.55, "ceramic_surface_energy_mean_of_both_faces_J_per_m2": 2.25, "first_layer_above_highest_ceramic_atom_angstrom": 2.18, "first_layer_to_nearest_ceramic_atom": {"Li–Ti": {"least_angstrom": 2.96, "mean_angstrom": 2.99, "film_atoms": 10, "film_atoms_near_the_least": 10, "near_means_within_angstrom": 0.35}, "Li–Al": {"least_angstrom": 2.99, "mean_angstrom": 3.01, "film_atoms": 10, "film_atoms_near_the_least": 10, "near_means_within_angstrom": 0.35}, "Li–C": {"least_angstrom": 4.66, "mean_angstrom": 4.69, "film_atoms": 10, "film_atoms_near_the_least": 10, "near_means_within_angstrom": 0.35}}, "in_the_top_angstrom_of_a_cell_of_the_bare_face": "1 Ti and 1 Al", "area_angstrom2": 86.5, "film_principal_strains": [0.024, -0.0096], "angle_as_laid_between_film_shortest_in_plane_bond_and_face_shortest_repeat_degrees": 15.9, "k_mesh": [5, 2, 1], "crystals": ["Ti₃AlC is indexed in Pm-3m, with a = 4.160 Å, as DFT relaxed it. It started from the Materials Project's entry mp-3271, which PET-MAD relaxed first."], "structure_relaxed_by_PET_MAD": {"cell_angstrom": [[4.16, 4.16, 0.0], [-8.321, 12.481, 0.0], [0.0, 0.0, 27.026]], "elements": ["Ti", "Ti", "Ti", "Ti", "Ti", "Al", "Al", "Al", "Al", "Al", "Ti", "Ti", "Ti", "Ti", "Ti", "Ti", "Ti", "Ti", "Ti", "Ti", "C", "C", "C", "C", "C", "Ti", "Ti", "Ti", "Ti", "Ti", "Al", "Al", "Al", "Al", "Al", "Ti", "Ti", "Ti", "Ti", "Ti", "Ti", "Ti", "Ti", "Ti", "Ti", "C", "C", "C", "C", "C", "Li", "Li", "Li", "Li", "Li", "Li", "Li", "Li", "Li", "Li", "Li", "Li", "Li", "Li", "Li", "Li", "Li", "Li", "Li", "Li", "Li", "Li", "Li", "Li", "Li", "Li", "Li", "Li", "Li", "Li", "Li", "Li", "Li", "Li", "Li", "Li", "Li", "Li", "Li", "Li"], "positions_angstrom": [[-2.092, 6.219, 11.849], [-2.083, 10.406, 11.837], [-6.225, 10.424, 11.85], [2.09, 2.083, 11.851], [2.071, 6.227, 11.851], [-4.158, 8.322, 11.889], [-4.15, 12.499, 11.88], [4.167, 4.167, 11.887], [-0.008, 4.148, 11.898], [-0.011, 8.306, 11.88], [-2.08, 8.315, 9.839], [-2.076, 12.483, 9.839], [-6.232, 12.483, 9.84], [2.081, 4.157, 9.843], [-2.082, 4.152, 9.843], [-4.164, 6.235, 9.838], [-4.161, 10.399, 9.836], [-4.16, 14.566, 9.839], [-0.003, 2.075, 9.843], [-0.006, 6.228, 9.841], [-2.085, 6.233, 9.81], [-2.082, 10.399, 9.806], [-6.24, 10.403, 9.811], [2.079, 2.08, 9.812], [2.076, 6.234, 9.811], [-2.08, 6.241, 7.746], [-2.08, 10.401, 7.746], [-6.241, 10.401, 7.746], [2.08, 2.08, 7.746], [2.08, 6.241, 7.746], [-4.16, 8.321, 7.746], [-4.16, 12.481, 7.746], [0.0, 0.0, 7.746], [-0.0, 4.16, 7.746], [-0.0, 8.321, 7.746], [-2.08, 8.321, 5.813], [-2.08, 12.481, 5.813], [-6.241, 12.481, 5.813], [2.08, 4.16, 5.813], [-2.08, 4.16, 5.813], [-4.16, 6.241, 5.815], [-4.16, 10.401, 5.815], [-4.16, 14.561, 5.815], [-0.0, 2.08, 5.815], [-0.0, 6.241, 5.815], [-2.08, 6.241, 5.5], [-2.08, 10.401, 5.5], [-6.24, 10.401, 5.5], [2.08, 2.08, 5.5], [2.08, 6.241, 5.5], [-2.066, 12.555, 14.043], [-0.073, 10.379, 14.032], [2.088, 12.432, 14.047], [-4.119, 14.651, 14.1], [0.09, 14.59, 14.07], [-4.17, 18.704, 14.099], [-6.256, 16.638, 14.075], [-1.99, 16.689, 14.099], [-6.335, 20.748, 14.083], [-4.216, 22.796, 14.085], [1.124, 13.322, 16.661], [1.565, 10.272, 16.444], [-0.186, 7.876, 16.623], [-1.634, 14.592, 16.46], [-1.33, 11.399, 16.604], [-2.187, 18.993, 16.508], [-3.835, 16.541, 16.604], [-4.085, 12.869, 16.6], [-4.499, 20.862, 16.561], [-6.174, 18.438, 16.523], [-0.094, 12.484, 19.069], [-0.926, 9.571, 19.069], [2.402, 10.82, 19.069], [-2.59, 14.148, 19.069], [0.738, 15.396, 19.069], [-4.254, 18.724, 19.069], [-5.086, 15.812, 19.069], [-1.758, 17.06, 19.069], [-6.751, 20.388, 19.069], [-3.422, 21.636, 19.069], [1.57, 13.108, 21.526], [0.738, 10.196, 21.526], [-0.094, 7.283, 21.526], [-0.926, 14.772, 21.526], [-1.758, 11.86, 21.526], [-2.59, 19.348, 21.526], [-3.422, 16.436, 21.526], [-4.254, 13.524, 21.526], [-5.086, 21.012, 21.526], [-5.918, 18.1, 21.526]]}, "structure_relaxed_by_DFT": {"cell_angstrom": [[4.16, 4.16, 0.0], [-8.321, 12.481, 0.0], [0.0, 0.0, 27.026]], "elements": ["Ti", "Ti", "Ti", "Ti", "Ti", "Al", "Al", "Al", "Al", "Al", "Ti", "Ti", "Ti", "Ti", "Ti", "Ti", "Ti", "Ti", "Ti", "Ti", "C", "C", "C", "C", "C", "Ti", "Ti", "Ti", "Ti", "Ti", "Al", "Al", "Al", "Al", "Al", "Ti", "Ti", "Ti", "Ti", "Ti", "Ti", "Ti", "Ti", "Ti", "Ti", "C", "C", "C", "C", "C", "Li", "Li", "Li", "Li", "Li", "Li", "Li", "Li", "Li", "Li", "Li", "Li", "Li", "Li", "Li", "Li", "Li", "Li", "Li", "Li", "Li", "Li", "Li", "Li", "Li", "Li", "Li", "Li", "Li", "Li", "Li", "Li", "Li", "Li", "Li", "Li", "Li", "Li", "Li", "Li"], "positions_angstrom": [[-2.088, 6.224, 11.871], [-2.077, 10.405, 11.862], [-6.229, 10.42, 11.871], [2.086, 2.085, 11.871], [2.071, 6.234, 11.87], [-4.158, 8.325, 11.838], [-4.152, 12.497, 11.842], [4.165, 4.168, 11.846], [-0.007, 4.151, 11.84], [-0.008, 8.308, 11.842], [-2.08, 8.32, 9.811], [-2.08, 12.484, 9.812], [-6.236, 12.485, 9.814], [2.079, 4.16, 9.814], [-2.085, 4.158, 9.813], [-4.162, 6.241, 9.811], [-4.159, 10.404, 9.811], [-4.159, 14.568, 9.812], [-0.001, 2.08, 9.814], [-0.003, 6.234, 9.811], [-2.083, 6.239, 9.825], [-2.08, 10.402, 9.821], [-6.24, 10.404, 9.826], [2.08, 2.082, 9.826], [2.078, 6.239, 9.825], [-2.08, 6.241, 7.746], [-2.08, 10.401, 7.746], [-6.241, 10.401, 7.746], [2.08, 2.08, 7.746], [2.08, 6.241, 7.746], [-4.16, 8.321, 7.746], [-4.16, 12.481, 7.746], [0.0, 0.0, 7.746], [0.0, 4.16, 7.746], [0.0, 8.321, 7.746], [-2.08, 8.321, 5.813], [-2.08, 12.481, 5.813], [-6.241, 12.481, 5.813], [2.08, 4.16, 5.813], [-2.08, 4.16, 5.813], [-4.16, 6.241, 5.815], [-4.16, 10.401, 5.815], [-4.16, 14.561, 5.815], [-0.0, 2.08, 5.815], [-0.0, 6.241, 5.815], [-2.08, 6.241, 5.5], [-2.08, 10.401, 5.5], [-6.24, 10.401, 5.5], [2.08, 2.08, 5.5], [2.08, 6.241, 5.5], [-2.072, 12.524, 14.015], [-0.049, 10.396, 14.014], [2.096, 12.456, 14.024], [-4.13, 14.637, 14.07], [0.065, 14.594, 14.035], [-4.168, 18.717, 14.082], [-6.248, 16.637, 14.045], [-2.007, 16.682, 14.069], [-6.337, 20.75, 14.065], [-4.201, 22.786, 14.069], [1.144, 13.36, 16.603], [1.543, 10.332, 16.399], [-0.137, 7.874, 16.557], [-1.62, 14.528, 16.4], [-1.339, 11.387, 16.557], [-2.228, 19.042, 16.474], [-3.75, 16.504, 16.576], [-4.135, 12.865, 16.552], [-4.621, 20.9, 16.564], [-6.154, 18.38, 16.481], [-0.092, 12.481, 19.016], [-0.924, 9.569, 19.016], [2.404, 10.817, 19.016], [-2.588, 14.145, 19.016], [0.74, 15.393, 19.016], [-4.252, 18.722, 19.016], [-5.084, 15.809, 19.016], [-1.756, 17.058, 19.016], [-6.748, 20.386, 19.016], [-3.42, 21.634, 19.016], [1.572, 13.105, 21.472], [0.74, 10.193, 21.472], [-0.092, 7.281, 21.472], [-0.924, 14.769, 21.472], [-1.756, 11.857, 21.472], [-2.588, 19.346, 21.472], [-3.42, 16.434, 21.472], [-4.252, 13.521, 21.472], [-5.084, 21.01, 21.472], [-5.916, 18.098, 21.472]]}, "work_of_adhesion_is_capped": "The calculated work to part is larger than the metal's own work of cohesion, so the work of adhesion is the latter. The work to part is the interface's, and a margin of under about 0.1 J/m² doesn't settle which would break first.", "notes_on_the_results": {"warnings": ["The first layer's atoms have moved sideways against one another by 1.1 Å in rms, so that layer has turned or rearranged under the rest of the film, and the results are for that structure. In PET-MAD this placing takes 1.63 J/m² to part, against a median of 1.63 for all 16.", "Relaxed from where they part, the two sides would give 1.81 J/m². The work to part is less, since a side lies lower when it's relaxed as it was first made."]}, "run_times": ["search of a film's placings with PET-MAD (90 atoms): 82 s on 16 vCPUs (AMD EPYC).", "r²SCAN+rVV10 relaxation of a slab, 5 runs (40 to 90 atoms): 21 to 430 s each on 16 vCPUs (AMD EPYC, Intel Xeon)."]}